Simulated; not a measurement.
{"film": "amorphous In₂O₃", "guest": "Ni", "charge": "+2", "method": "Plane-wave PAW DFT in our DFT code, at Γ, in fixed periodic cells with one added atom of the guest. Many starts were proposed by a learned potential, and r²SCAN found every structure here, with a cutoff of 330 eV, coarse grids and a held total spin. Energies are single points at those structures, with a free spin and the program's search for lower electronic states, in r²SCAN, r²SCAN+rVV10 and PBEsol at 570 eV, and in HSE06 and DD-PBE0 at 510 eV. (The cutoffs are smooth, and the program's warnings quote their upper ends, 10% higher.) Another method may prefer another site, spin or path than r²SCAN's. DD-PBE0 is PBE0 with 1/ε∞ of exact exchange, here 0.23. A full shell with a wide gap was tested for a magnetic state only in r²SCAN. There is no spin–orbit coupling, and no thermal or zero-point term. A cell's highest filled and lowest empty Kohn–Sham levels are given where they lie at the guest, shifted for its images, which can put them outside the gap.", "cells": "The film is modelled by 6 periodic cells, with no surface, which were chosen from 8 for a low energy and a wide gap. First the learned potential PET-MAD-S 1.6 quenched them from the melt at a median rate of about 60 K/ps, with springs to keep hot anions from pairing. r²SCAN, in an earlier build of our DFT code, then aged each by keeping whichever of over 100 local disturbances lowered it, and r²SCAN+rVV10 relaxed it to zero stress. This record uses 2 of them.", "check_against_measurements": "This film and charge haven't been checked. In the method's main check, which it missed, singly charged ions' barriers in SiO₂ and As₂Se₃ were about a quarter too low. Six looser comparisons were from 56% too low to 31% too high, and four disputed or doubtful measurements were missed by factors of 2 to 9.", "known_errors": "Cells' barriers scatter by a median 21% of their mean. A missed chain leaves a barrier too high, and a missed site too low. Searched twice as hard from another seed, 11 barriers under 2.8 eV moved by a mean of 7% (37% at worst). Higher ones are usually too high: 11 moved by a mean of 12% (39% at worst), mostly downwards. The RPA, at r²SCAN's structures, differed from 113 full shells' barriers by a mean of 4%, and VASP's r²SCAN from 14 barriers by 1%. In cells four times as large, 9 barriers at charge +1 moved by a mean of 1.4%, and 3 other saddles weren't found again. Real films have rarer and deeper traps, and other defects, than a few small cells do.", "film_alone": {"atoms_in_a_cell": {"In": 42, "O": 63}, "density_g_per_cm3": 7.13, "r²SCAN_permittivity_at_Γ_as_a_median_of_three_cells": {"static": 15.25, "optical": 4.4}, "gap_at_Γ_eV": {"r²SCAN": 1.14, "r²SCAN+rVV10": 1.1, "PBEsol": 0.56, "HSE06": 2.1, "DD-PBE0": 2.64}}, "definitions": "A cell's barrier is the highest top on the lowest chain of hops found that takes the guest from its lowest site to a site at least 10 Å away, and counts from the lowest site. The search, in r²SCAN, pulled the guest from the low sites in many directions, ran elastic bands between some of them, converged the saddles that mattered, and relaxed to both sides of each. The other methods were run only at the first site and r²SCAN's one or two highest tops, so they can miss their own highest. It's that atom's own barrier, with no field and no other defect. The charge is the whole cell's, and the barrier has no correction for its images. The film's strain energy is that of its atoms as they stand, with the guest taken away, over the untouched film. Its lasting change compares the last site with the first, each emptied and relaxed. Two of the film's atoms count as bonded up to 0.33 Å over their covalent radii's sum, unless both are Si, Ge, B or P and they share two or more N, O or C neighbours. A bond is listed as broken or made only if their distance also changes by over 0.5 Å, and a metal's contacts with metals, Si or Ge aren't listed.", "this_charge's_mean_energy_over_the_stablest_at_mid-gap_eV": {"HSE06": 0.12}, "methods_spread_percent_of_r²SCAN's": 14, "methods_agree_on_the_cells'_order": false, "rates": {"about": "log₁₀ of the rate a second of such a move, from each method's mean barrier, with an assumed prefactor of 10¹³ a second, no field, and the film and the charge unchanged. An error of 0.2 eV is 1.5 powers of ten at 400 °C.", "100 °C": {"r²SCAN": -24.4, "r²SCAN+rVV10": -24.5, "PBEsol": -25.6, "HSE06": -20.4, "DD-PBE0": -20.5, "r²SCAN's_slowest_and_fastest_cells": [-29.9, -18.8]}, "400 °C": {"r²SCAN": -7.7, "r²SCAN+rVV10": -7.8, "PBEsol": -8.4, "HSE06": -5.5, "DD-PBE0": -5.6, "r²SCAN's_slowest_and_fastest_cells": [-10.8, -4.6]}}, "by_cell": {"cell 1": {"search": "132 pulls and 4 bands met 100 sites and 13 converged saddles, in 5,594 force calls, of which the last 4,077 gained little or nothing.", "r²SCAN": {"lowest_site": {"film's_bonds_changed": {"broken": {"In–O": 2}, "made": {"In–O": 1}}, "neighbours_Å": "O 1.95, O 1.96, O 2.03, O 2.07, O 2.09", "guest's_Bader_charge_e": 1.16, "cell's_moment_μB": 2.0, "guest's_Hirshfeld_moment_μB": 1.58, "highest_filled_level": {"over_the_film's_valence_edge_eV": 0.03, "share_on_the_guest": 0.35}, "film's_strain_energy_eV": 2.77, "atoms_within_3.6_Å_of_the_guest_xyz": "O 0.42 -1.37 -1.32; O 1.35 -0.79 1.18; O -1.37 1.48 -0.17; O 1.53 1.11 -0.84; O -1.64 -0.80 1.02; In -2.58 -0.19 -0.77; O 0.60 2.30 1.49; In -1.53 1.29 2.00; In 2.33 1.14 1.24; In 0.24 2.81 -0.68; In 1.25 0.08 -2.66; In -0.09 -1.75 2.46; In 1.79 -2.49 -0.04; O -0.74 0.05 3.41; O -1.24 -3.29 0.00"}, "highest_top": {"distance_from_the_lowest_site_Å": 6.4, "film's_bonds_changed_since_then": {"broken": {"In–O": 5}, "made": {"In–O": 4}}, "neighbours_Å": "O 1.77, O 1.82, O 1.90", "guest's_Bader_charge_e": 1.06, "cell's_moment_μB": 2.0, "guest's_Hirshfeld_moment_μB": 1.51, "highest_filled_level": {"over_the_film's_valence_edge_eV": -0.17, "share_on_the_guest": 0.45}, "film's_strain_energy_eV": 3.52, "atoms_within_3.6_Å_of_the_guest_xyz": "O -1.48 -0.96 0.18; O 0.46 1.75 -0.13; O 1.07 -1.53 -0.38; In -0.70 1.88 1.75; In 2.39 1.05 -0.68; In -0.41 -2.74 0.69; O 1.54 0.13 -2.57; In -2.51 -0.57 -1.58; O -1.57 1.18 -2.37; O 0.64 0.76 2.91; In 0.75 -1.94 -2.45; O 0.84 -2.14 2.44; O 3.25 -0.32 0.78; In -0.85 2.93 -1.45; O -2.33 0.76 2.44"}, "hops": [{"top_eV": 0.77, "neighbours_at_the_top_Å": "O 1.86, O 1.88, O 1.96, O 2.05, In 2.58", "next_site_eV": 0.37, "neighbours_there_Å": "O 1.84, O 1.85, O 1.98, O 2.00", "guest_moves_Å": 1.4, "film's_largest_move_Å": 0.7}, {"top_eV": 2.27, "neighbours_at_the_top_Å": "O 1.79, O 1.84, O 1.93, In 2.58", "next_site_eV": 1.17, "neighbours_there_Å": "O 1.95, O 1.96, O 2.05, O 2.06, O 2.22", "guest_moves_Å": 3.4, "film's_largest_move_Å": 1.4, "lesser_sites_passed": 1}, {"top_eV": 2.3, "neighbours_at_the_top_Å": "O 1.90, O 1.90, O 2.10, O 2.45, In 2.64", "next_site_eV": 1.29, "neighbours_there_Å": "O 1.91, O 2.00, O 2.03, O 2.11, O 2.14", "guest_moves_Å": 2.5, "film's_largest_move_Å": 1.0, "lesser_sites_passed": 2}, {"neighbours_at_the_top_Å": "O 1.77, O 1.82, O 1.90", "next_site_eV": 0.48, "neighbours_there_Å": "O 1.99, O 2.00, O 2.00, O 2.04, O 2.06, In 2.65, In 2.69", "guest_moves_Å": 2.8, "film's_largest_move_Å": 0.9, "lesser_sites_passed": 1}, {"top_eV": 1.8, "neighbours_at_the_top_Å": "O 1.80, O 1.85, O 1.93, In 2.53", "next_site_eV": 0.66, "neighbours_there_Å": "O 1.90, O 1.92, O 2.06, O 2.11, O 2.26", "guest_moves_Å": 3.3, "film's_largest_move_Å": 0.7, "lesser_sites_passed": 1}, {"top_eV": 0.91, "neighbours_at_the_top_Å": "O 1.93, O 1.97, O 2.05, O 2.19, O 2.46, In 2.64", "next_site_eV": 0.23, "neighbours_there_Å": "O 1.96, O 2.03, O 2.06, O 2.18, O 2.19, O 2.22, In 2.58", "guest_moves_Å": 1.4, "film's_largest_move_Å": 0.7}], "film's_bonds_changed_at_the_end": {"broken": {"In–O": 5}, "made": {"In–O": 5}}, "lasting_change_in_the_film_eV": 0.2}}, "cell 2": {"search": "12 paths that a learned potential proposed, 680 pulls and 20 bands met 339 sites and 51 converged saddles, in 26,048 force calls, of which the last 5,418 gained little or nothing. It had gone on from a lower site that was found after it first ended.", "r²SCAN": {"first_site": {"film's_bonds_changed": {"broken": {"In–O": 32}, "made": {"In–O": 38}}, "neighbours_Å": "O 1.80, O 1.85, O 1.86, O 1.91, O 2.04", "guest's_Bader_charge_e": 1.41, "cell's_moment_μB": 0.0, "guest's_Hirshfeld_moment_μB": 0.84, "film's_strain_energy_eV": 3.97, "atoms_within_3.6_Å_of_the_guest_xyz": "O -0.23 -0.06 -1.78; O 0.46 0.19 1.78; O 0.63 -1.75 0.11; O -0.46 1.85 -0.14; O -1.96 -0.51 0.30; O 2.04 1.59 -0.67; In 1.13 2.23 1.29; In -1.45 -0.49 2.50; In 0.54 1.82 -2.31; In -2.56 -0.14 -1.79; In 1.53 -1.63 2.28; In -0.57 -3.10 -1.07; In -2.36 2.45 0.48; In 2.60 -2.23 -0.57; O 3.16 -0.99 1.15"}, "highest_top": {"distance_from_the_lowest_site_Å": 6.4, "film's_bonds_changed_since_then": {"broken": {"In–O": 21}, "made": {"In–O": 19}}, "neighbours_Å": "O 1.80, O 1.80, O 1.99", "guest's_Bader_charge_e": 1.16, "cell's_moment_μB": 2.0, "guest's_Hirshfeld_moment_μB": 1.59, "highest_filled_level": {"over_the_film's_valence_edge_eV": -0.11, "share_on_the_guest": 0.46}, "film's_strain_energy_eV": 3.33, "atoms_within_3.6_Å_of_the_guest_xyz": "O -0.24 1.72 -0.48; O -0.06 -1.30 1.24; O 0.16 -1.04 -1.69; In -1.03 0.91 -2.36; O -2.79 -0.39 0.90; In 0.83 -0.20 2.83; In 1.06 2.57 1.17; O -0.13 1.67 2.56; O 2.49 0.75 1.71; In 0.98 -3.01 0.63; In 1.94 -0.52 -2.72; O -2.55 -0.49 -2.17; O 3.20 0.38 -1.13; In -2.06 -1.82 2.29"}, "hops": [{"top_eV": 1.39, "top_is": "the highest point of a pull or a band, as no saddle converged", "neighbours_at_the_top_Å": "O 1.78, O 1.86, O 1.86, O 1.96, O 2.25", "next_site_eV": 0.06, "neighbours_there_Å": "O 1.79, O 1.86, O 1.96, O 1.96, O 2.00, O 2.39", "guest_moves_Å": 0.1, "film's_largest_move_Å": 0.8, "lesser_sites_passed": 1}, {"top_eV": 2.96, "neighbours_at_the_top_Å": "O 1.91, O 1.98, O 2.06, O 2.42", "next_site_eV": 0.98, "neighbours_there_Å": "O 1.83, O 1.86, O 1.92, O 2.01, O 2.09", "guest_moves_Å": 0.3, "film's_largest_move_Å": 1.7, "lesser_sites_passed": 10}, {"top_eV": 3.06, "neighbours_at_the_top_Å": "O 1.87, O 1.96, O 1.96, O 2.06", "next_site_eV": 0.86, "neighbours_there_Å": "O 1.96, O 2.01, O 2.02, O 2.19, O 2.19", "guest_moves_Å": 4.9, "film's_largest_move_Å": 3.2, "lesser_sites_passed": 7}, {"top_eV": 2.0, "neighbours_at_the_top_Å": "O 1.79, O 1.84, O 1.98", "next_site_eV": 0.81, "neighbours_there_Å": "O 1.95, O 2.00, O 2.01, O 2.11, O 2.25", "guest_moves_Å": 0.1, "film's_largest_move_Å": 0.8, "lesser_sites_passed": 10}, {"top_eV": 2.14, "top_is": "the highest point of a pull or a band, as no saddle converged", "neighbours_at_the_top_Å": "O 1.85, O 1.87, O 2.13, O 2.18", "next_site_eV": 0.8, "neighbours_there_Å": "O 1.94, O 1.96, O 1.99, O 2.14, O 2.31", "guest_moves_Å": 0.0, "film's_largest_move_Å": 0.7, "lesser_sites_passed": 1}, {"neighbours_at_the_top_Å": "O 1.80, O 1.80, O 1.99", "next_site_eV": 1.67, "neighbours_there_Å": "O 1.76, O 1.82, O 1.86, O 1.89", "guest_moves_Å": 6.5, "film's_largest_move_Å": 2.4, "lesser_sites_passed": 8}], "film's_bonds_changed_at_the_end": {"broken": {"In–O": 19}, "made": {"In–O": 18}}, "lasting_change_in_the_film_eV": 1.17}}}, "doubts": ["Some of these results are doubtful; see the notes after them."], "notes_on_the_results": {"doubts": ["At the highest top in cell 1, the program questions the state or energy in PBEsol (changed_orbitals).", "At the lowest site in cell 2, in r²SCAN, r²SCAN+rVV10, PBEsol, HSE06 and DD-PBE0, an electron lies in the film, away from the guest.", "At the lowest site in cell 2, the state in r²SCAN, r²SCAN+rVV10, PBEsol, HSE06 and DD-PBE0 has a moment of about 0 μB, but the structure was found with 2.", "At the lowest site in cell 2, the program questions the state or energy in HSE06 and DD-PBE0 (gap_may_close).", "At the highest top in cell 2, the program questions the state or energy in PBEsol (changed_orbitals).", "In cell 2 the guest leaves the film damaged, so a lower way probably exists, which may be a collective one."]}, "run_times": ["further relaxations at one charge, in r²SCAN at the searches' cutoff, in our DFT code, 2 runs (106 atoms): 136 to 150 s each on one H100.", "a stretch of the search for hops, in r²SCAN at the searches' cutoff, in our DFT code, 5 runs (106 atoms): 859 to 4,189 s each on one H100.", "bands that could complete a lower chain, in r²SCAN at the searches' cutoff, in our DFT code, 2 runs (106 atoms): 41 to 84 s each on one H100.", "single points in r²SCAN, with the search for lower states, in our DFT code, 9 runs (105 to 106 atoms): 101 to 1,575 s each on 8 vCPUs (AMD EPYC 9755).", "single points in r²SCAN, then r²SCAN+rVV10, then PBEsol, with the search for lower states, in our DFT code, 6 runs (106 atoms): 230 to 658 s each on 8 vCPUs (AMD EPYC 9755).", "single points in HSE06, then DD-PBE0, with the search for lower states, in our DFT code, 6 runs (106 atoms): 28 to 52 s each on one H100.", "relaxations of the film with the guest taken out, in r²SCAN at the searches' cutoff, in our DFT code, 3 runs (105 atoms): 214 to 425 s each on 4 vCPUs (AMD EPYC 9755).", "searches for saddles and their ends with a learned potential, and not DFT, 4 runs (106 atoms): 233 to 548 s each on one shared H100.", "saddles from proposed paths, in r²SCAN at the searches' cutoff, in our DFT code, 2 runs (106 atoms): 84 to 299 s each on one H100."]}